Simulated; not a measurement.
{"formula": "Sr2Pt5Au5", "space_group": "Pmmm", "property": "Mössbauer parameters", "of": {"nucleus": "197Au"}, "method": {"name": "r²SCAN", "program": "dft", "known_error": "Those of linear gold(I) were 11 to 38% too small, and those of square-planar gold(III) up to 1.9 mm/s off, most of all where the measured one is near zero."}, "notes": ["Spin–orbit coupling is left out, which can move the gradients at and beside Pt and Au. In our tests it moved some heavy elements' by next to nothing, and Bi's in Bi₂Se₃ by over half.", "The line was fitted to shifts from −1.47 to +2.45 mm/s, so one outside that range may be further off."], "structure": {"cell": {"a": 4.508, "b": 5.507, "c": 9.613}, "sites": [["Sr", "1a", 0, 0, 0], ["Sr", "1g", 0, 0.5, 0.5], ["Pt", "1d", 0.5, 0, 0.5], ["Pt", "4v", 0.5, 0.251, 0.2542], ["Au", "1f", 0.5, 0.5, 0], ["Au", "2q", 0, 0, 0.3325], ["Au", "2r", 0, 0.5, 0.1747]], "relaxed_in": "r²SCAN", "starting_structure": "a calculated one from the Alexandria database"}, "values": {"sites": {"Au1": {"isomer_shift_mm_per_s": null, "quadrupole_splitting_mm_per_s": -3.59, "Vzz_1e21_V_per_m2": -31.2, "asymmetry": 0.72, "Vzz_axis": "along c"}, "Au2": {"isomer_shift_mm_per_s": null, "quadrupole_splitting_mm_per_s": -3.21, "Vzz_1e21_V_per_m2": -30.2, "asymmetry": 0.02, "Vzz_axis": "along a"}, "Au3": {"isomer_shift_mm_per_s": null, "quadrupole_splitting_mm_per_s": -3.37, "Vzz_1e21_V_per_m2": -31.1, "asymmetry": 0.35, "Vzz_axis": "along a"}}}, "ground_state": {"method": "r²SCAN", "program": "dft", "energy_above_hull_meV_per_atom": 0, "magnetic_order": "none"}, "notes_on_the_results": {"notes": ["The parameters are for atoms at rest. Velocities are for the γ ray of 77.3 keV. The splitting has the sign of eQVzz, for the ground level's tabulated quadrupole moment Q of +547 mb (Stone, IAEA, INDC(NDS)-0833, 2021). A site's number counts its element's sites in the structure's order.", "At Au1 the isomer shift comes out as +1.67 mm/s.", "At Au2 the isomer shift comes out as +2.37 mm/s.", "At Au3 the isomer shift comes out as +2.46 mm/s.", "By Löwdin's projections in the DFT code, Au1's d orbitals hold 9.69 electrons, and dxy + dx²−y² − (dxz + dyz)/2 − dz² is +0.06, with z along the axis of Vzz; Au2's d orbitals hold 9.66 electrons, and dxy + dx²−y² − (dxz + dyz)/2 − dz² is +0.08, with z along the axis of Vzz; Au3's d orbitals hold 9.68 electrons, and dxy + dx²−y² − (dxz + dyz)/2 − dz² is +0.07, with z along the axis of Vzz. These counts move charge from anions to cations, so they compare only between sites with like neighbours, and to about 0.03 electron. A positive imbalance makes Vzz more positive, but uneven p orbitals, which aren't counted, often outweigh it.", "The isomer shift is against a source in Pt, from the density at the nucleus by a straight line that is fitted to the measured shifts of 12 sites. It misses those by nearly a fifth of their range, so the shift isn't given as a value."]}, "run_times": {"this_property": ["r²SCAN single point with electric field gradients (12 atoms, 792 k-points): 2.1 min on 4 vCPUs (Intel Xeon).", "r²SCAN single point with electric field gradients on a coarser k-mesh as a check (12 atoms, 378 k-points): 73 s on 4 vCPUs (Intel Xeon).", "r²SCAN single point (12 atoms, 378 k-points): 17 s on 16 vCPUs (AMD EPYC).", "Together these used 18 vCPU-minutes."]}}